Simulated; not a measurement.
{"material": "amorphous SiO₂/largely crystalline HfO₂ with an oxide layer of 75% Dy and 25% Sm", "family": "dipole layers between amorphous silica and largely crystalline hafnia", "design": {"dopant": "Dy", "codopant": "Sm", "share": 25}, "added_cations_1e14_per_cm2": {"Dy": 5.44, "Sm": 1.81}, "method": "Learned potentials made this structure. NEP89 quenched the two films, and PET-MAD relaxed them, and then, with every mass set to 25 u, melted the middle of the stack at 5000 K, held it at 3200 K for 4.5 ps, cooled it to 1400 K in 9 ps and then to 100 K, and relaxed it. r²SCAN in our DFT code at 500 eV (PAW, Γ point, dipole correction) then relaxed it for up to 12 steps, towards 0.12 eV/Å. Atoms tagged 0 stayed where the potentials put them, and those tagged 2 moved as one body. The undoped stacks' and crystalline oxides' values were calculated beforehand in our DFT code, with the same PAW files. A threshold shift is the vacuum step of a blank, which is the same stack with a layer of HfO₂, less this stack's. The learned potential is poor for open 4f shells, so it melted Y in place of Dy, and only the DFT relaxation tells the two apart. There Dy is trivalent, with its 4f electrons held in the core, so their levels are left out of the gap. The learned potential is poor for open 4f shells, so it melted Y in place of Sm, and only the DFT relaxation tells the two apart. There Sm is trivalent, with its 4f electrons held in the core, so their levels are left out of the gap.", "check_against_measurements": "This method missed its check: for six elements, differences between mean shifts were 0.32 V off, where 0.25 was allowed and predicting no change gives 0.44. That supports a large change's direction, and not its size. The other quantities are unchecked. Measured with Dy alone, in other stacks: about −0.25 V from a 1 nm cap, of which an unknown share reached the interface (Van Elshocht et al., Journal of Vacuum Science and Technology B 27, 209, 2009). No measured shift was compared for Sm.", "limits": "There is no silicon channel, gate metal or fixed charge, and the layer was put at the interface by hand. The potentials have no explicit long-range electrostatics. PET-MAD's energies favour large dipoles more than r²SCAN's do, so it probably exaggerates differences between layers. The slab's free faces can set its gap. The melt's height is fixed by an assumed volume for each oxide, which the added thickness mostly repeats.", "note": "This is one small glass. Its step scatters from glass to glass by 0.6 to 1.2 V, depending on the layer, so only the mean of many is a prediction. A state's shares are as our DFT code divides it among the atoms, and another division would give other shares.", "caution": "Some of these results are doubtful; see the notes after them.", "zero_of_the_shifts": "The blank only adds HfO₂ to HfO₂, which should shift nothing, yet its vacuum step lies 0.26 ± 0.05 V from that of the stack with no layer, for an unknown cause. So the zero of these shifts is unsure by about that much, and those from the blank were mostly more negative than the measured ones.", "threshold_shift_of_all_cells_V": {"mean": -0.396, "standard_error": 0.062, "cells": 128, "mean_from_the_stack_with_no_layer": -0.131}, "r2SCAN": {"vacuum_step_hafnia_less_silica_eV": -1.301, "slab_gap_eV": 4.071, "highest_filled_state_shares": {"O": 0.92, "Si": 0.01, "Hf": 0.01, "Dy": 0.04, "Sm": 0.02}, "lowest_empty_state_shares": {"O": 0.39, "Si": 0.0, "Hf": 0.61, "Dy": 0.0, "Sm": 0.0}, "threshold_shift_V": -0.051, "largest_force_left_eV_per_angstrom": 0.545, "dopants": {"Dy": {"effective_coordination_number": 5.27, "oxygen_bond_angstrom": 2.25, "share_of_its_oxygens_on_Si": 0.31, "share_of_its_oxygens_on_Hf": 0.65}, "Sm": {"effective_coordination_number": 5.58, "oxygen_bond_angstrom": 2.349, "share_of_its_oxygens_on_Si": 0.73, "share_of_its_oxygens_on_Hf": 0.18}}, "Si_O_Si_bridges": 41, "oxygens_on_one_Si": 14, "O_O_bonds": 0}, "structure_from_the_learned_potentials": {"cell_angstrom": [10.5, 10.5, 29.0], "elements": "O O O O Si O O Si O Si O Si O O O O O Si Si O O Si Si Si O Si O O O Si O O O Si Si O O O Si O Si O O Si O Si O O Si O O O O O Si O O O O O O Si O Si Si O O O Si O O Si O O Hf O O O O O Hf O Hf Hf O O O Hf Hf O Hf Hf O O Hf Hf O O O O O O O O O Hf O O Hf Hf O O O O O O O Hf O O O Hf Hf Hf O Hf Hf O O O Hf O O O Hf O O O Hf O Hf O Hf O O O Dy O O Sm Sm Dy O Dy O O Dy O O O Dy O O Dy", "tags": "11101010110011101010101001111111010100000111000000000001100111001111000111221212221211212222211111112212122121221211212111211122221221122111212211111111111111111111", "positions_angstrom": [[8.779, 1.024, 18.927], [5.496, 8.455, 11.324], [10.014, 1.582, 12.014], [5.884, 2.443, 5.476], [8.946, 0.682, 12.849], [0.564, 1.267, 5.391], [5.765, 3.515, 17.998], [8.22, 1.629, 8.276], [8.951, 5.957, 9.163], [4.34, 5.128, 10.279], [4.979, 0.571, 7.241], [3.121, 4.092, 7.658], [6.024, 0.615, 14.585], [1.498, 7.023, 9.564], [1.68, 7.752, 12.296], [8.508, 2.124, 5.236], [7.872, 8.149, 9.85], [9.2, 8.319, 5.853], [2.567, 7.687, 8.49], [8.0, 7.351, 5.247], [5.528, 0.917, 9.84], [5.835, 0.018, 8.494], [8.67, 8.688, 11.208], [1.862, 1.843, 8.753], [3.276, 1.653, 5.607], [5.006, 8.044, 9.842], [8.515, 1.927, 9.825], [3.272, 4.971, 9.039], [10.341, 6.179, 11.456], [2.211, 4.939, 15.622], [10.114, 3.862, 10.479], [1.829, 3.372, 15.46], [7.012, 6.582, 7.524], [9.26, 5.241, 10.598], [3.934, 6.487, 6.146], [3.445, 8.485, 9.606], [9.583, 1.3, 7.473], [5.411, 6.386, 5.451], [4.66, 1.943, 6.426], [0.157, 7.94, 5.204], [6.974, 6.236, 5.923], [10.242, 8.702, 10.8], [3.145, 1.946, 9.696], [9.934, 2.273, 10.542], [1.915, 0.639, 7.661], [9.534, 1.0, 5.869], [1.792, 3.168, 7.79], [2.84, 7.321, 5.286], [8.152, 7.243, 8.484], [7.395, 0.229, 8.088], [2.162, 9.77, 5.4], [4.149, 7.168, 7.587], [7.429, 4.682, 5.604], [3.195, 5.057, 6.371], [1.643, 8.293, 5.783], [4.406, 1.646, 12.015], [5.379, 6.406, 9.814], [9.048, 9.944, 5.602], [7.467, 2.858, 7.518], [8.337, 7.733, 12.474], [5.067, 3.65, 10.334], [7.035, 1.849, 14.861], [4.41, 3.12, 7.515], [1.981, 0.748, 6.016], [4.534, 2.103, 10.499], [0.629, 1.602, 9.724], [5.726, 8.945, 8.705], [8.146, 10.19, 11.745], [7.337, 3.072, 5.91], [9.196, 7.953, 7.456], [1.437, 8.235, 7.38], [0.819, 7.448, 10.997], [5.267, 8.48, 18.001], [0.386, 8.394, 20.174], [2.158, 0.454, 23.368], [0.405, 6.852, 23.792], [7.418, 8.831, 19.777], [2.161, 9.701, 21.784], [8.985, 6.366, 17.955], [5.659, 9.708, 21.781], [9.157, 0.455, 23.366], [5.658, 7.181, 21.981], [9.44, 9.851, 19.71], [5.658, 0.458, 23.365], [9.036, 3.59, 18.028], [0.315, 0.645, 16.422], [5.658, 1.931, 21.975], [7.415, 2.264, 18.158], [7.409, 8.295, 22.264], [7.409, 4.412, 23.738], [5.658, 5.707, 23.369], [0.41, 3.04, 22.266], [3.909, 4.412, 23.741], [0.346, 3.355, 20.157], [9.367, 9.69, 16.006], [2.122, 4.471, 19.641], [2.201, 8.101, 18.136], [3.924, 8.432, 20.256], [1.592, 5.813, 14.385], [0.737, 0.345, 19.468], [0.408, 4.41, 23.738], [9.159, 7.176, 21.972], [4.286, 9.295, 13.72], [7.411, 6.855, 23.791], [6.014, 6.303, 17.038], [7.409, 3.044, 22.264], [2.158, 7.173, 21.978], [3.639, 0.298, 19.377], [3.907, 8.293, 22.268], [9.06, 4.874, 19.54], [7.408, 9.662, 23.739], [0.407, 9.66, 23.735], [7.174, 5.945, 19.596], [2.158, 1.923, 21.977], [3.851, 5.644, 19.099], [7.38, 3.34, 20.086], [3.906, 6.853, 23.796], [7.348, 7.596, 17.979], [9.159, 1.926, 21.977], [10.327, 7.943, 15.717], [3.957, 3.302, 20.17], [3.841, 6.806, 17.318], [3.908, 3.044, 22.266], [5.402, 9.72, 19.6], [2.142, 3.125, 18.201], [2.19, 9.422, 19.675], [2.158, 5.704, 23.37], [5.658, 4.459, 21.783], [3.908, 1.603, 23.792], [3.91, 9.662, 23.741], [6.377, 5.271, 15.314], [7.407, 1.605, 23.79], [9.156, 9.704, 21.781], [3.831, 5.208, 15.876], [5.618, 4.653, 19.664], [9.159, 4.453, 21.78], [0.408, 1.602, 23.796], [0.51, 5.773, 19.359], [0.382, 7.168, 17.808], [9.585, 8.899, 17.959], [9.158, 5.706, 23.364], [7.942, 5.041, 11.454], [0.409, 8.29, 22.263], [2.16, 4.452, 21.785], [3.606, 7.918, 15.746], [3.571, 0.782, 16.339], [5.002, 9.612, 15.836], [8.183, 5.728, 14.742], [1.71, 5.783, 16.985], [6.492, 6.469, 12.035], [5.553, 10.418, 12.501], [4.049, 2.034, 18.142], [7.873, 1.52, 16.232], [1.935, 1.292, 15.158], [6.358, 3.301, 14.998], [5.524, 6.337, 13.926], [9.946, 6.646, 13.926], [6.01, 0.81, 18.487], [9.579, 10.285, 14.023], [7.487, 8.903, 16.38], [0.213, 2.084, 18.246], [3.998, 5.672, 11.737], [7.905, 1.763, 13.453], [3.389, 7.195, 13.587]]}, "structure_after_r2SCAN": {"cell_angstrom": [10.5, 10.5, 29.0], "elements": "O O O O Si O O Si O Si O Si O O O O O Si Si O O Si Si Si O Si O O O Si O O O Si Si O O O Si O Si O O Si O Si O O Si O O O O O Si O O O O O O Si O Si Si O O O Si O O Si O O Hf O O O O O Hf O Hf Hf O O O Hf Hf O Hf Hf O O Hf Hf O O O O O O O O O Hf O O Hf Hf O O O O O O O Hf O O O Hf Hf Hf O Hf Hf O O O Hf O O O Hf O O O Hf O Hf O Hf O O O Dy O O Sm Sm Dy O Dy O O Dy O O O Dy O O Dy", "tags": "11101010110011101010101001111111010100000111000000000001100111001111000111221212221211212222211111112212122121221211212111211122221221122111212211111111111111111111", "positions_angstrom": [[7.95, 0.79, 18.729], [5.604, 8.365, 11.145], [9.86, 1.732, 12.042], [5.884, 2.443, 5.476], [8.832, 0.692, 12.734], [0.564, 1.267, 5.391], [4.961, 3.254, 17.659], [8.22, 1.629, 8.276], [8.896, 5.94, 9.174], [4.36, 5.095, 10.231], [4.979, 0.571, 7.241], [3.121, 4.092, 7.658], [5.584, 0.438, 14.514], [1.48, 7.038, 9.536], [1.744, 7.856, 12.202], [8.508, 2.124, 5.236], [7.894, 8.19, 9.787], [9.2, 8.319, 5.853], [2.562, 7.692, 8.49], [8.0, 7.351, 5.247], [5.534, 0.885, 9.852], [5.835, 0.018, 8.494], [8.66, 8.705, 11.138], [1.862, 1.843, 8.753], [3.276, 1.653, 5.607], [5.055, 7.941, 9.705], [8.518, 1.983, 9.805], [3.263, 4.951, 9.027], [10.341, 6.268, 11.422], [1.376, 4.611, 15.362], [10.079, 3.936, 10.482], [1.032, 3.037, 15.127], [7.012, 6.582, 7.524], [9.235, 5.316, 10.631], [3.934, 6.487, 6.146], [3.488, 8.45, 9.587], [9.583, 1.3, 7.473], [5.411, 6.386, 5.451], [4.66, 1.943, 6.426], [0.157, 7.94, 5.204], [6.974, 6.236, 5.923], [10.231, 8.734, 10.758], [3.167, 1.913, 9.652], [9.917, 2.357, 10.533], [1.915, 0.639, 7.661], [9.534, 1.0, 5.869], [1.792, 3.168, 7.79], [2.84, 7.321, 5.286], [8.152, 7.243, 8.484], [7.395, 0.229, 8.088], [2.162, 9.77, 5.4], [4.149, 7.168, 7.587], [7.429, 4.682, 5.604], [3.195, 5.057, 6.371], [1.643, 8.293, 5.783], [4.32, 1.516, 11.986], [5.409, 6.307, 9.742], [9.048, 9.944, 5.602], [7.467, 2.858, 7.518], [8.275, 7.852, 12.458], [5.051, 3.606, 10.374], [6.773, 1.455, 14.802], [4.41, 3.12, 7.515], [1.981, 0.748, 6.016], [4.516, 2.059, 10.515], [0.645, 1.664, 9.779], [5.731, 8.932, 8.607], [8.138, 10.221, 11.585], [7.337, 3.072, 5.91], [9.196, 7.953, 7.456], [1.437, 8.235, 7.38], [0.831, 7.514, 10.968], [4.58, 8.237, 17.695], [-0.377, 8.099, 19.808], [1.369, 0.144, 23.006], [-0.383, 6.542, 23.43], [6.634, 8.574, 19.49], [1.373, 9.39, 21.422], [8.192, 6.052, 17.62], [4.87, 9.398, 21.418], [8.368, 0.145, 23.004], [4.87, 6.871, 21.619], [8.668, 9.612, 19.407], [4.869, 0.148, 23.003], [8.248, 3.325, 17.682], [-0.216, 0.182, 16.428], [4.869, 1.621, 21.613], [6.646, 2.023, 17.812], [6.621, 7.984, 21.902], [6.62, 4.102, 23.375], [4.869, 5.397, 23.007], [-0.379, 2.73, 21.904], [3.121, 4.101, 23.379], [-0.436, 3.051, 19.814], [8.775, 9.437, 15.795], [1.356, 4.15, 19.296], [1.454, 7.74, 17.804], [3.158, 8.193, 19.882], [1.047, 5.484, 14.005], [-0.055, 0.079, 19.216], [-0.38, 4.1, 23.375], [8.37, 6.866, 21.609], [4.724, 8.455, 13.555], [6.623, 6.544, 23.429], [5.324, 6.044, 16.851], [6.62, 2.734, 21.901], [1.37, 6.863, 21.616], [2.849, 0.02, 18.897], [3.118, 7.982, 21.906], [8.293, 4.584, 19.225], [6.62, 9.352, 23.377], [-0.382, 9.35, 23.373], [6.44, 5.627, 19.355], [1.37, 1.613, 21.614], [3.045, 5.38, 18.776], [6.559, 2.991, 19.712], [3.118, 6.543, 23.434], [6.672, 7.398, 17.718], [8.371, 1.616, 21.615], [9.702, 7.692, 15.452], [3.177, 3.01, 19.805], [3.171, 6.648, 17.079], [3.119, 2.734, 21.904], [4.621, 9.514, 19.258], [1.356, 2.817, 17.858], [1.407, 9.141, 19.308], [1.369, 5.394, 23.008], [4.869, 4.149, 21.42], [3.119, 1.293, 23.43], [3.121, 9.352, 23.379], [6.052, 4.877, 15.369], [6.619, 1.295, 23.428], [8.367, 9.394, 21.419], [2.91, 4.999, 15.802], [4.82, 4.379, 19.314], [8.371, 4.143, 21.418], [-0.38, 1.291, 23.433], [-0.277, 5.472, 19.094], [-0.397, 6.83, 17.52], [8.765, 8.586, 17.688], [8.369, 5.396, 23.002], [8.019, 5.208, 11.647], [-0.379, 7.98, 21.901], [1.372, 4.142, 21.423], [2.993, 7.745, 15.475], [2.897, 0.517, 15.801], [4.521, 9.34, 15.59], [7.574, 5.664, 14.452], [0.517, 5.338, 16.568], [6.274, 6.475, 12.409], [5.554, 10.213, 12.365], [3.262, 1.75, 17.624], [7.677, 0.876, 16.019], [1.035, 0.929, 14.867], [6.316, 2.867, 15.392], [4.954, 5.45, 13.966], [9.489, 6.368, 13.704], [5.242, 0.509, 17.981], [9.562, 10.381, 13.912], [6.823, 8.603, 16.082], [-0.588, 1.798, 17.948], [3.888, 5.689, 11.621], [7.554, 1.51, 13.348], [3.05, 6.683, 13.529]]}, "notes_on_the_results": {"known_limit": "Where our DFT code holds a lanthanide's 4f shell in the core, it uses pslibrary's PAW files with an added f projector. That projector was set by agreement with VASP, so a repeat in VASP isn't wholly independent. "}, "run_times": ["melt and quench of 2 cells with the learned potential PET-MAD, 64 runs (164 atoms): 2,102 to 5,793 s each on 4 vCPUs (AMD EPYC, Intel Xeon).", "r²SCAN relaxation in our DFT code, 128 runs (164 atoms): 162 to 1,256 s each on 16 vCPUs (AMD EPYC, Intel Xeon).", "HSE06 single point in our DFT code, 4 runs (164 atoms): 432 to 1,277 s each on 16 vCPUs (AMD EPYC, Intel Xeon)."]}